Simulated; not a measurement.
{"formula": "C21H14FIO2S", "space_group": "P-1", "property": "electric field gradients and quadrupole couplings", "method": {"name": "r²SCAN+rVV10", "program": "dft", "known_error": "In our tests on 74 crystals, 83 quadrupole couplings of various elements lay typically 10% from the measured ones, and within 25% four times in five, though small ones can be far off."}, "notes": ["The gradients are for atoms at rest. Vzz is the tensor's principal value of largest size. A coupling is the size of eQVzz/h, for the isotope's tabulated quadrupole moment Q (Stone, IAEA, INDC(NDS)-0833, 2021). A site's number counts its element's sites in the structure's order.", "Spin–orbit coupling is left out, which can move the gradients at and beside I. In our tests it moved some heavy elements' by next to nothing, and Bi's in Bi₂Se₃ by over half.", "Our tests had no ²H. Where water or a CH₃, NH₃ or NH₄ group turns, a measured coupling is an average, and can be far smaller.", "The remaining notes are on the crystal's structure and ground state.", "In a crystal of molecules, the gap in r²SCAN+rVV10 was typically 35 to 45% narrower than by G₀W₀ in our tests."], "caution": "Some of these results are doubtful; see the notes after them.", "values": {"sites": {"C1": {"Vzz_1e21_V_per_m2": 2.73, "asymmetry": 0.15}, "C2": {"Vzz_1e21_V_per_m2": 3.03, "asymmetry": 0.12}, "C3": {"Vzz_1e21_V_per_m2": 2.4, "asymmetry": 0.22}, "C4": {"Vzz_1e21_V_per_m2": -4.53, "asymmetry": 0.75}, "C5": {"Vzz_1e21_V_per_m2": 3.23, "asymmetry": 0.03}, "C6": {"Vzz_1e21_V_per_m2": 3.29, "asymmetry": 0.13}, "C7": {"Vzz_1e21_V_per_m2": 3.07, "asymmetry": 0.17}, "C8": {"Vzz_1e21_V_per_m2": 2.3, "asymmetry": 0.19}, "C9": {"Vzz_1e21_V_per_m2": -2.35, "asymmetry": 0.41}, "C10": {"Vzz_1e21_V_per_m2": 2.77, "asymmetry": 0.11}, "C11": {"Vzz_1e21_V_per_m2": 1.77, "asymmetry": 0.88}, "C12": {"Vzz_1e21_V_per_m2": 2.83, "asymmetry": 0.09}, "C13": {"Vzz_1e21_V_per_m2": -3.3, "asymmetry": 0.61}, "C14": {"Vzz_1e21_V_per_m2": 1.0, "asymmetry": 0.42}, "C15": {"Vzz_1e21_V_per_m2": -3.4, "asymmetry": 0.76}, "C16": {"Vzz_1e21_V_per_m2": 2.41, "asymmetry": 0.19}, "C17": {"Vzz_1e21_V_per_m2": 0.87, "asymmetry": 0.64}, "C18": {"Vzz_1e21_V_per_m2": 1.92, "asymmetry": 0.6}, "C19": {"Vzz_1e21_V_per_m2": 1.98, "asymmetry": 0.23}, "C20": {"Vzz_1e21_V_per_m2": 2.0, "asymmetry": 0.35}, "C21": {"Vzz_1e21_V_per_m2": -3.01, "asymmetry": 0.73}, "H1": {"Vzz_1e21_V_per_m2": 2.87, "asymmetry": 0.07, "isotope": "2H", "quadrupole_coupling_size_MHz": 0.198, "highest_NQR_line_MHz": 0.152}, "H2": {"Vzz_1e21_V_per_m2": 2.86, "asymmetry": 0.07, "isotope": "2H", "quadrupole_coupling_size_MHz": 0.197, "highest_NQR_line_MHz": 0.151}, "H3": {"Vzz_1e21_V_per_m2": 2.86, "asymmetry": 0.06, "isotope": "2H", "quadrupole_coupling_size_MHz": 0.198, "highest_NQR_line_MHz": 0.151}, "H4": {"Vzz_1e21_V_per_m2": 2.9, "asymmetry": 0.06, "isotope": "2H", "quadrupole_coupling_size_MHz": 0.2, "highest_NQR_line_MHz": 0.153}, "H5": {"Vzz_1e21_V_per_m2": 2.8, "asymmetry": 0.03, "isotope": "2H", "quadrupole_coupling_size_MHz": 0.194, "highest_NQR_line_MHz": 0.146}, "H6": {"Vzz_1e21_V_per_m2": 2.88, "asymmetry": 0.06, "isotope": "2H", "quadrupole_coupling_size_MHz": 0.199, "highest_NQR_line_MHz": 0.152}, "H7": {"Vzz_1e21_V_per_m2": 2.85, "asymmetry": 0.06, "isotope": "2H", "quadrupole_coupling_size_MHz": 0.197, "highest_NQR_line_MHz": 0.151}, "H8": {"Vzz_1e21_V_per_m2": 2.72, "asymmetry": 0.06, "isotope": "2H", "quadrupole_coupling_size_MHz": 0.188, "highest_NQR_line_MHz": 0.144}, "H9": {"Vzz_1e21_V_per_m2": 2.83, "asymmetry": 0.07, "isotope": "2H", "quadrupole_coupling_size_MHz": 0.196, "highest_NQR_line_MHz": 0.15}, "H10": {"Vzz_1e21_V_per_m2": 2.8, "asymmetry": 0.04, "isotope": "2H", "quadrupole_coupling_size_MHz": 0.194, "highest_NQR_line_MHz": 0.147}, "H11": {"Vzz_1e21_V_per_m2": 2.9, "asymmetry": 0.06, "isotope": "2H", "quadrupole_coupling_size_MHz": 0.2, "highest_NQR_line_MHz": 0.153}, "H12": {"Vzz_1e21_V_per_m2": 2.79, "asymmetry": 0.02, "isotope": "2H", "quadrupole_coupling_size_MHz": 0.193, "highest_NQR_line_MHz": 0.146}, "H13": {"Vzz_1e21_V_per_m2": 2.87, "asymmetry": 0.08, "isotope": "2H", "quadrupole_coupling_size_MHz": 0.198, "highest_NQR_line_MHz": 0.153}, "H14": {"Vzz_1e21_V_per_m2": 2.94, "asymmetry": 0.07, "isotope": "2H", "quadrupole_coupling_size_MHz": 0.203, "highest_NQR_line_MHz": 0.156}, "O1": {"Vzz_1e21_V_per_m2": 14.6, "asymmetry": 0.32, "isotope": "17O", "quadrupole_coupling_size_MHz": 9.03, "highest_NQR_line_MHz": 2.66}, "O2": {"Vzz_1e21_V_per_m2": 16.6, "asymmetry": 0.2, "isotope": "17O", "quadrupole_coupling_size_MHz": 10.3, "highest_NQR_line_MHz": 3.06}, "S": {"Vzz_1e21_V_per_m2": -20.0, "asymmetry": 0.19, "isotope": "33S", "quadrupole_coupling_size_MHz": 33.6, "highest_NQR_line_MHz": 16.9}, "I": {"Vzz_1e21_V_per_m2": 106, "asymmetry": 0.04, "Vzz_axis": "towards a neighbouring C", "isotope": "127I", "quadrupole_coupling_size_MHz": 1755, "highest_NQR_line_MHz": 526}, "F": {"Vzz_1e21_V_per_m2": 27.3, "asymmetry": 0.2}}}, "structure": {"cell": {"a": 7.979, "b": 10.632, "c": 11.104, "alpha": 73, "beta": 72.7, "gamma": 79.58}, "sites": [["C", "2i", 0.0446, 0.0914, 0.0934], ["C", "2i", 0.0628, 0.9551, 0.346], ["C", "2i", 0.0779, 0.6539, 0.7275], ["C", "2i", 0.0814, 0.5687, 0.6533], ["C", "2i", 0.0937, 0.0311, 0.69], ["C", "2i", 0.1028, 0.9639, 0.8164], ["C", "2i", 0.1415, 0.6045, 0.8371], ["C", "2i", 0.1446, 0.4364, 0.6854], ["C", "2i", 0.1989, 0.0793, 0.1315], ["C", "2i", 0.2103, 0.0102, 0.2564], ["C", "2i", 0.2065, 0.471, 0.8737], ["C", "2i", 0.2061, 0.3877, 0.7964], ["C", "2i", 0.272, 0.4259, 0.9892], ["C", "2i", 0.2765, 0.6779, 0.2287], ["C", "2i", 0.3228, 0.4659, 0.1588], ["C", "2i", 0.331, 0.533, 0.2461], ["C", "2i", 0.3418, 0.3074, 0.0566], ["C", "2i", 0.3755, 0.3312, 0.168], ["C", "2i", 0.3943, 0.4552, 0.3517], ["C", "2i", 0.4415, 0.2552, 0.2733], ["C", "2i", 0.4465, 0.3205, 0.3633], ["H", "2i", 0.0272, 0.7568, 0.6993], ["H", "2i", 0.0389, 0.1429, 0.9945], ["H", "2i", 0.0702, 0.9007, 0.4439], ["H", "2i", 0.1422, 0.6705, 0.8947], ["H", "2i", 0.1657, 0.6965, 0.3092], ["H", "2i", 0.1452, 0.3734, 0.6243], ["H", "2i", 0.2087, 0.0738, 0.6197], ["H", "2i", 0.2237, 0.9545, 0.8456], ["H", "2i", 0.2565, 0.2844, 0.8211], ["H", "2i", 0.2394, 0.723, 0.1374], ["H", "2i", 0.3345, 1, 0.2809], ["H", "2i", 0.3844, 0.7284, 0.2285], ["H", "2i", 0.4035, 0.5014, 0.4242], ["H", "2i", 0.4884, 0.1519, 0.2827], ["O", "2i", 0.2608, 0.5224, 0.0513], ["O", "2i", 0.4543, 0.9127, 0.9334], ["S", "2i", 0.389, 0.1532, 0.0162], ["I", "2i", 0.4585, 0.7888, 0.4747], ["F", "2i", 0.0216, 0.617, 0.5455]], "relaxed_in": "r²SCAN+rVV10", "starting_structure": "a measured one from the Crystallography Open Database"}, "ground_state": {"method": "r²SCAN+rVV10", "program": "dft", "energy_above_hull_meV_per_atom": 245, "magnetic_order": "none"}, "notes_on_the_results": {"notes": ["By Löwdin's projections, I's p orbital along the axis of Vzz holds 1.12 electrons, and the two across it 1.94 each on average. These counts move charge from anions to cations, so they compare only between sites with like neighbours, and to about 0.03 electron. In our tests such counts followed large changes of a gradient, but not always those of about 10%.", "Where the asymmetry is near 1, Vzz's sign and axis say little."]}, "run_times": {"this_property": ["r²SCAN+rVV10 single point with electric field gradients (80 atoms, 60 k-points): 60 s on 16 vCPUs (Intel Xeon).", "r²SCAN+rVV10 single point (80 atoms, 60 k-points): 69 s on 16 vCPUs (AMD EPYC).", "Together these used 34 vCPU-minutes."]}}